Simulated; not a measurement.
{"title": "On amorphous Al₂O₃ with 7.2 F per nm², one Al atom takes 1 acac in exchange for the surface's halide", "sort": "ligand exchange", "process": "A model of a step in thermal atomic layer etching. Materials and reagents are varied systematically, so this pair needn't be a known or workable etch.", "surface": "amorphous Al₂O₃ with 7.2 F per nm². The reacting atom is one of the top Al atoms, chosen for its bonds to F. It starts with 2 O and 2 F as neighbours, of which 1 F is terminal.", "notation": "Each energy is that of its equation's right side less the left, so it's negative where energy is released. What isn't in square brackets is a gas. acac is acetylacetonate.", "series": [{"series": "On fluorides and fluorinated surfaces, a metal atom takes 1 acac in exchange for the surface's halide", "what_changes": "the surface", "here": "amorphous Al₂O₃ with 7.2 F per nm²"}, {"series": "On surfaces of Al₂O₃ that end in a halide, a metal atom takes 1 acac in exchange for the surface's halide", "what_changes": "the face or the site", "here": "amorphous Al₂O₃ with 7.2 F per nm²"}, {"series": "On amorphous Al₂O₃ with 7.2 F per nm², one Al atom takes 1 of an anionic ligand in exchange for the surface's halide", "what_changes": "the ligand", "here": "acac"}, {"series": "On amorphous Al₂O₃ with 7.2 F per nm², one Al atom takes one acac after another", "what_changes": "their number", "here": 1}], "method": {"slab": "The slab was cut from a glass that the learned potential PET-MAD-S 1.6 quenched from the melt, and that r²SCAN+rVV10 relaxed to zero stress. Its lower part is held, and carries three split water molecules. That potential placed the water, and annealed the slab, and r²SCAN+rVV10 then chose among several forms. The top's F atoms took the places of the hydroxyls from four split water molecules. A search with that potential then led to a lower form of its top, which DFT confirmed and relaxed. For this record DFT relaxed all but the 52 held atoms of the slab's 103 (Al₃₆H₆O₅₃F₈), in a periodic cell of 10.36 by 10.70 Å at 90° (1.11 nm²) that is 30 Å high.", "dft": "Plane-wave PAW DFT in our DFT code, with a cutoff of 570 eV (around which the plane waves fade out), the Γ point alone, Gaussian smearing of 0.02 eV and a dipole correction. Each gas is one molecule in a box, at the same cutoff. Structures were converged on r²SCAN+rVV10's own forces, to 0.03 eV/Å unless a doubt says otherwise, by our optimiser, in which a learned potential only chooses the next point. Each energy is then a single point with a search for lower electronic states, magnetic ones included. The values in HSE06-D3(BJ), rev-vdW-DF2, RPBE and ωB97M-V are such single points on r²SCAN+rVV10's structures, and not those methods' own minima or saddles. RPBE has no dispersion term, so can put a state that dispersion binds, as it does a large adsorbed molecule, far too high.", "search": "Each changed surface was searched with the potential PET-MAD-S 1.6, learned from r²SCAN without spin, with D3(BJ) added, in 144 to 576 relaxations from random starts, short hot dynamics, ligands placed anew and hops of anions. Only forms in which every ligand is whole and bonded to the reacting atom, and no other metal atom has moved by over 1.6 Å, were counted. Those counts include a deeper search, from new starts and with more moves of anions, for the surface without its Al atom and 3 F. More starts were then made from these states' forms and their relatives' (with other ligands, or more or fewer, on this slab or a like one), and most were first relaxed and ranked with a second learned potential. Such a start led DFT to the given form of [the surface with 1 acac on its Al atom and 1 F fewer]. This record's counts and times leave out that ranking, and the starts that weren't kept. Molecules' shapes and spins were searched with the learned potential OrbMol-v2. DFT relaxed the lowest one or few of each, and its own lowest is given. A lower form may exist."}, "known_errors": ["This sort missed our check against the temperatures at which chlorosilanes and TiCl₄ begin to etch fluoride powders, which tests only an order. Over 17 cases, the energy of an atom's whole removal from one flat face in r²SCAN+rVV10 put 28 of 38 like pairs (74%) in the measured order, where the mark was 75% and chance gives 50%. Those cases rest on seven slabs, and no other ligand or sort of surface was tested.", "A search with twice the effort and another seed led DFT to a form of one of the changed surfaces over 0.1 eV lower in 11 of 46 repeated cases (by up to 1.33 eV). Those repeats were made without any deeper search. On halides, slabs with 1.5 to 2.1 times the atoms changed 12 cases' energies by 0.076 eV on average (2.1% of their mean size), and by at most 0.22. VASP, on the same structures and where it found the same total moments, changed 26 cases' energies by 0.035 eV on average (1.3% of their mean size), and by at most 0.18. A finer k-mesh changed 24 cases' energies by 0.007 eV on average (0.2% of their mean size), and by at most 0.08.", "With two or more ligands on the atom, one search alone can miss a far lower form. ", "Molecules and crystals passed our check of the changes between like cases, against measured or tabulated enthalpies, which include the vibrations that these energies lack. r²SCAN+rVV10's mean errors, with their shares of the enthalpies' mean size, were 0.17 eV (5%) for 19 sublimations of halides, 0.10 eV (9%) for 13 gaseous dimers and adducts, 0.31 eV (33%) for 9 gas reactions that each exchange two to four F for Cl (half of it from InF₃ alone) and 0.33 eV (35%) for 4 reactions that form gaseous acetylacetonates. In the first two groups its values mostly lie above the enthalpies. On r²SCAN+rVV10's structures the four shares were 4, 8, 50 and 52% in HSE06-D3(BJ); 11, 10, 39 and 46% in rev-vdW-DF2; 43, 42, 41 and 53% in RPBE; 4, 5, 35 and 24% in ωB97M-V.", "Energies are electronic ones, extrapolated to no smearing, with no zero-point, thermal or entropy terms and no spin–orbit coupling. They hold for this slab and coverage, and the slab's size wasn't varied for this case.", "These are differences between minima. No barrier was calculated, nor any decomposition of the ligands, and each gas is the one written molecule, though some would condense or form larger ones."], "doubts": ["This is one patch of 1.1 nm² of one glass, whose sites differ from each other and from other patches'."], "values": [{"quantity": "energy to take up the last ligand from its acid", "definition": "[the starting surface] + Hacac → [the surface with 1 acac on its Al atom and 1 F fewer] + HF", "eV": {"r²SCAN+rVV10": -0.96, "HSE06-D3(BJ)": -0.98, "rev-vdW-DF2": -0.97, "RPBE": -0.52, "ωB97M-V": -1.16}, "agreement": "The 4 methods with dispersion agree on the sign, and span 0.20 eV, or 21% of r²SCAN+rVV10's value. RPBE, without dispersion, has the same sign as r²SCAN+rVV10."}, {"quantity": "energy for the atom to leave with its ligands", "definition": "[the surface with 1 acac on its Al atom and 1 F fewer] → [the surface without its Al atom and 3 F] + AlF₂(acac)", "eV": {"r²SCAN+rVV10": 3.09, "HSE06-D3(BJ)": 3.0, "rev-vdW-DF2": 2.7, "RPBE": 1.39, "ωB97M-V": 3.1}, "agreement": "The 4 methods with dispersion agree on the sign, and span 0.40 eV, or 13% of r²SCAN+rVV10's value. RPBE, without dispersion, has the same sign as r²SCAN+rVV10."}, {"quantity": "energy for the atom to leave as its plain halide", "definition": "[the starting surface] → [the surface without its Al atom and 3 F] + AlF₃", "eV": {"r²SCAN+rVV10": 3.32, "HSE06-D3(BJ)": 3.21, "rev-vdW-DF2": 2.76, "RPBE": 1.75, "ωB97M-V": 3.16}, "agreement": "The 4 methods with dispersion agree on the sign, and span 0.56 eV, or 17% of r²SCAN+rVV10's value. RPBE, without dispersion, has the same sign as r²SCAN+rVV10."}, {"quantity": "energy of the whole removal from this site", "definition": "[the starting surface] + Hacac → [the surface without its Al atom and 3 F] + AlF₂(acac) + HF", "eV": {"r²SCAN+rVV10": 2.13, "HSE06-D3(BJ)": 2.02, "rev-vdW-DF2": 1.72, "RPBE": 0.87, "ωB97M-V": 1.94}, "agreement": "The 4 methods with dispersion agree on the sign, and span 0.41 eV, or 19% of r²SCAN+rVV10's value. RPBE, without dispersion, has the same sign as r²SCAN+rVV10."}, {"quantity": "energy to take up the last ligand from another reagent", "definition": "[the starting surface] + Sn(acac)₂ → [the surface with 1 acac on its Al atom and 1 F fewer] + SnF(acac)", "eV": {"r²SCAN+rVV10": -1.19, "HSE06-D3(BJ)": -1.21, "rev-vdW-DF2": -1.24, "RPBE": -1.09, "ωB97M-V": -1.31}, "agreement": "The 4 methods with dispersion agree on the sign, and span 0.12 eV, or 10% of r²SCAN+rVV10's value. RPBE, without dispersion, has the same sign as r²SCAN+rVV10."}, {"quantity": "energy of the whole removal from this site by that reagent", "definition": "[the starting surface] + Sn(acac)₂ → [the surface without its Al atom and 3 F] + AlF₂(acac) + SnF(acac)", "eV": {"r²SCAN+rVV10": 1.9, "HSE06-D3(BJ)": 1.79, "rev-vdW-DF2": 1.46, "RPBE": 0.3, "ωB97M-V": 1.8}, "agreement": "The 4 methods with dispersion agree on the sign, and span 0.44 eV, or 23% of r²SCAN+rVV10's value. RPBE, without dispersion, has the same sign as r²SCAN+rVV10."}], "notes": ["With 1 acac, the Al atom has moved 2.8 Å from its site."], "states": {"about": "All of these are r²SCAN+rVV10's, unless a key names another method. An atom's number is its place in the cell, and a bonded neighbour is any atom within about 1.3 times the sum of the covalent radii. A slab's gap and edges are those of the whole thin slab at its k-points, surface states and underside included, so they aren't the material's own. Where a molecule has no bound empty level, its LUMO is a state of its box. The dipole is the whole cell's, and is positive where its positive end is on top. Numbers differ from state to state. Positions are those of the reacting atom, its ligands and their bonded neighbours, or of the atoms around a vacancy, with the vacuum along +z.", "each": [{"state": "the starting surface", "formula": "Al₃₆H₆O₅₃F₈", "bonded_neighbours_Å": {"Al84": "F101 1.64, F100 1.75, O86 1.78, O87 1.80"}, "bonds_that_tie_it_to_the_surface_Å": {"Al84": [1.75, 1.78, 1.8]}, "bader_charges_e": {"Al84": 2.6}, "gap_eV": {"r²SCAN+rVV10": 4.63, "HSE06-D3(BJ)": 5.66}, "band_edges_from_the_vacuum_eV": {"r²SCAN+rVV10": {"highest_filled": -8.27, "lowest_empty": -3.63}, "HSE06-D3(BJ)": {"highest_filled": -9.13, "lowest_empty": -3.47}}, "dipole_e_Å": -1.2, "positions_Å": "Al84 7.92 0.13 15.73; O86 7.71 1.89 15.75; O87 6.61 -0.63 14.77; F100 9.49 0.29 14.96; F101 8.12 -0.68 17.14"}, {"state": "the surface with 1 acac on its Al atom and 1 F fewer", "formula": "Al₃₆C₅H₁₃O₅₅F₇", "other_starts_relaxed_by_dft_lie_higher_by_eV": [0.24, 0.27, 0.36, 0.44], "bonded_neighbours_Å": {"Al84": "F102 1.77, O109 1.77, O87 1.78, O103 1.83, O78 1.95"}, "bonds_that_tie_it_to_the_surface_Å": {"Al84": [1.77, 1.78, 1.95]}, "ligands'_bonds_to_metal_atoms_Å": ["acac: O103–Al84 1.83, O109–Al84 1.77"], "rise_from_its_starting_place_Å": 0.39, "bader_charges_e": {"Al84": 2.61, "O103": -1.35, "O109": -1.37, "sum over the ligands": -0.83}, "gap_eV": {"r²SCAN+rVV10": 3.85, "HSE06-D3(BJ)": 4.7}, "band_edges_from_the_vacuum_eV": {"r²SCAN+rVV10": {"highest_filled": -6.65, "lowest_empty": -2.8}, "HSE06-D3(BJ)": {"highest_filled": -7.15, "lowest_empty": -2.45}}, "dipole_e_Å": -0.49, "positions_Å": "O78 6.19 -3.21 14.97; Al84 5.78 -1.69 16.12; O87 6.38 -0.85 14.67; F102 4.07 -2.15 16.18; O103 5.50 -0.10 16.99; C104 6.26 0.43 17.88; C105 6.02 1.87 18.18; C106 7.26 -0.30 18.55; C107 7.51 -1.63 18.28; C108 8.55 -2.41 19.00; O109 6.88 -2.30 17.37; H110 5.88 2.41 17.24; H111 6.82 2.31 18.77; H112 5.07 1.96 18.72; H113 7.86 0.21 19.28; H114 9.38 -2.61 18.31; H115 8.15 -3.38 19.29; H116 8.94 -1.88 19.87"}, {"state": "Hacac", "formula": "C₅H₈O₂", "bonded_neighbours_Å": {"H1": "O8 1.03"}, "bader_charges_e": {"H1": 0.65, "O8": -1.2}}, {"state": "HF", "formula": "HF", "bonded_neighbours_Å": {"H1": "F2 0.92"}, "bader_charges_e": {"H1": 0.72, "F2": -0.72}}, {"state": "the surface without its Al atom and 3 F", "formula": "Al₃₅H₆O₅₃F₅", "other_starts_relaxed_by_dft_lie_higher_by_eV": [0.28, 0.71], "bonded_neighbours_Å": {"O84": "Al82 1.69, Al75 1.70", "Al82": "O74 1.68, O84 1.69, O53 1.78, O85 1.92", "Al72": "O74 1.68, O78 1.76, O70 1.80, O59 1.88", "O85": "Al60 1.76, Al51 1.79, Al82 1.92", "Al63": "O77 1.72, O52 1.79, O66 1.80, O48 1.81", "Al60": "O67 1.76, O85 1.76, O47 1.77, O48 1.79", "Al62": "O80 1.75, O67 1.79, O53 1.79, O69 1.83", "Al51": "O85 1.79, O38 1.80, O64 1.82, O59 1.85"}, "gap_eV": {"r²SCAN+rVV10": 4.07, "HSE06-D3(BJ)": 5.1}, "dipole_e_Å": -1.22, "positions_Å": "Al51 5.98 -0.50 11.75; Al60 8.16 1.92 12.06; Al62 6.11 3.45 13.72; Al63 11.06 1.40 13.57; Al72 7.09 -2.19 13.90; Al82 6.81 0.66 14.44; O84 8.17 1.27 15.23; O85 7.17 0.56 12.56"}, {"state": "AlF₂(acac)", "formula": "AlC₅H₇O₂F₂", "bonded_neighbours_Å": {"Al1": "F2 1.65, F3 1.65, O10 1.80, O4 1.80"}, "bader_charges_e": {"Al1": 2.6, "F2": -0.88, "F3": -0.88, "O4": -1.35, "O10": -1.35}, "homo_lumo_gap_eV": {"r²SCAN+rVV10": 3.88, "HSE06-D3(BJ)": 4.72}, "positions_Å": "Al1 7.60 10.07 7.10; F2 6.19 9.71 6.33; F3 8.78 10.78 6.19; O4 7.27 11.06 8.56; C5 7.49 10.70 9.78; C6 7.14 11.71 10.81; C7 8.03 9.46 10.13; C8 8.38 8.48 9.20; C9 8.95 7.18 9.64; O10 8.25 8.62 7.93; H11 7.33 11.36 11.82; H12 6.08 11.97 10.71; H13 7.70 12.63 10.63; H14 8.18 9.25 11.18; H15 9.04 7.11 10.72; H16 9.93 7.04 9.18; H17 8.31 6.37 9.27"}, {"state": "AlF₃", "formula": "AlF₃", "bonded_neighbours_Å": {"Al1": "F4 1.63, F3 1.63, F2 1.63"}, "bader_charges_e": {"Al1": 2.6, "F4": -0.87}}, {"state": "Sn(acac)₂", "formula": "SnC₁₀H₁₄O₄", "bonded_neighbours_Å": {"Sn1": "O8 2.15, O22 2.15, O2 2.26, O16 2.26"}, "bader_charges_e": {"Sn1": 1.45, "O22": -1.25}}, {"state": "SnF(acac)", "formula": "SnC₅H₇O₂F", "bonded_neighbours_Å": {"Sn1": "F2 1.96, O9 2.13, O3 2.13"}, "bader_charges_e": {"Sn1": 1.44, "F2": -0.76, "O9": -1.25}}]}, "run_times": ["r²SCAN+rVV10 relaxation in our DFT code, with the learned potential PET-MAD choosing the steps, 12 runs (99 to 116 atoms): 34 to 198 s each on 16 vCPUs (AMD EPYC, AMD EPYC 9755, Intel Xeon, Intel Xeon 6975P-C).", "r²SCAN+rVV10 single point in our DFT code, with a search for lower electronic states, 12 runs (99 to 116 atoms): 38 to 84 s each on 16 vCPUs (AMD EPYC, AMD EPYC 9755, Intel Xeon, Intel Xeon 6975P-C).", "search for low forms with the learned potential PET-MAD and D3(BJ), 5 runs (99 to 116 atoms): 1,651 to 3,803 s each on 16 vCPUs (AMD EPYC, Intel Xeon).", "search for low forms with the learned potential PET-MAD and D3(BJ) (103 atoms): 2,153 s on 32 vCPUs (Intel Xeon).", "rev-vdW-DF2 single point in our DFT code, with a search for lower electronic states, 4 runs (99 to 116 atoms): 43 to 75 s each on 16 vCPUs (AMD EPYC, AMD EPYC 9755, Intel Xeon).", "RPBE single point in our DFT code, with a search for lower electronic states, 4 runs (99 to 116 atoms): 21 to 55 s each on 16 vCPUs (AMD EPYC, AMD EPYC 9755).", "HSE06-D3(BJ) single point in our DFT code, with a search for lower electronic states, 2 runs (99 to 103 atoms): 13 to 14 s each on one H200.", "ωB97M-V single point in our DFT code, with a search for lower electronic states, 2 runs (99 to 103 atoms): 22 to 26 s each on one H200.", "HSE06-D3(BJ) single point in our DFT code, with a search for lower electronic states (116 atoms): 25 s on one H100.", "ωB97M-V single point in our DFT code, with a search for lower electronic states (116 atoms): 24 s on one H100.", "search for a molecule's low forms with the learned potential OrbMol-v2, 6 runs (2 to 29 atoms): 16 to 932 s each on 8 vCPUs (AMD EPYC).", "r²SCAN+rVV10 relaxation of a molecule in our DFT code, with the learned potential OrbMol-v2 choosing the steps, 6 runs (2 to 29 atoms): 12 to 823 s each on 16 vCPUs (AMD EPYC).", "r²SCAN+rVV10 single point of a molecule in our DFT code, with a search for lower electronic states, 4 runs (2 to 16 atoms): 29 to 53 s each on 8 vCPUs (AMD EPYC).", "rev-vdW-DF2 single point of a molecule in our DFT code, with a search for lower electronic states, 4 runs (2 to 16 atoms): 18 to 34 s each on 8 vCPUs (AMD EPYC).", "RPBE single point of a molecule in our DFT code, with a search for lower electronic states, 4 runs (2 to 16 atoms): 9 to 20 s each on 8 vCPUs (AMD EPYC).", "HSE06-D3(BJ) single point of a molecule in our DFT code, with a search for lower electronic states, 3 runs (15 to 29 atoms): 13 to 19 s each on one H200.", "ωB97M-V single point of a molecule in our DFT code, with a search for lower electronic states, 4 runs (15 to 29 atoms): 18 to 29 s each on one H200.", "HSE06-D3(BJ) single point of a molecule in our DFT code, with a search for lower electronic states, 2 runs (2 to 4 atoms): 19 to 20 s each on 8 vCPUs (AMD EPYC).", "ωB97M-V single point of a molecule in our DFT code, with a search for lower electronic states, 2 runs (2 to 4 atoms): 63 to 66 s each on 8 vCPUs (AMD EPYC).", "r²SCAN+rVV10 single point of a molecule in our DFT code, with a search for lower electronic states, 2 runs (17 to 29 atoms): 33 to 47 s each on 16 vCPUs (AMD EPYC).", "rev-vdW-DF2 single point of a molecule in our DFT code, with a search for lower electronic states, 2 runs (17 to 29 atoms): 25 to 32 s each on 16 vCPUs (AMD EPYC).", "RPBE single point of a molecule in our DFT code, with a search for lower electronic states, 2 runs (17 to 29 atoms): 17 s each on 16 vCPUs (AMD EPYC).", "HSE06-D3(BJ) single point of a molecule in our DFT code, with a search for lower electronic states (17 atoms): 13 s on one H100.", "HSE06-D3(BJ) single point in our DFT code, with a search for lower electronic states (99 atoms): 328 s on 16 vCPUs (Intel Xeon).", "ωB97M-V single point in our DFT code, with a search for lower electronic states (99 atoms): 531 s on 16 vCPUs (Intel Xeon)."]}